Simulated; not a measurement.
{"material": "Al₃Sc(111) on Ni₂B(101) (CuAl₂ structure)", "family": "metal films on ceramics with which they would react", "design": {"metal": "Al3Sc(111)", "substrate": "Ni2B(101)"}, "interface": "Al₃Sc(111) on Ni₂B(101) (CuAl₂ structure)", "metal_structure": "L1₂", "model": "A clean film on a clean face, at 0 K. It is strained to a common cell with at least six of its atoms to a layer, and never to a smaller one or a multiple of that, even where the two lattices match, so it usually meets the face at many different sites. The work of adhesion is the work to part them, or twice the metal's surface energy if that is less. The contact angle follows from it by the Young–Dupré equation.", "method": "r²SCAN+rVV10 with PAW at 450 eV, in the DFT code. The learned potential PET-MAD searched for the face's reconstruction and the film's placing, and DFT relaxed the lowest that it found, with the ceramic's lower half held and the film's outer layers rigid. There is no dipole correction. Each material's crystal and surface energy, and an insulator's band edges, were calculated once beforehand, and aren't among this design's timed runs.", "check_against_measurements": {"summary": "This method failed its check. On 45 pairs that would react, changes in the work of adhesion were 1.3 J/m² from those of liquid drops, mostly read at second hand, where 0.45 was allowed and predicting none gives 0.94. Under half of the large changes had the right sign. The drops' works were divided by 0.78, for temperature. A real drop lies on the products of its reaction, while this film lies on the unreacted crystal. The angle was not scored, and the height and any barrier are unchecked.", "properties": {}}, "warnings": ["The film is perfectly ordered, and none of its elements is let gather at a face. Its contact angle is only formal."], "work_of_adhesion_J_per_m2": 3.0, "work_to_part_J_per_m2": 3.83, "work_to_part_before_sides_relax_J_per_m2": 4.49, "work_to_part_by_PET_MAD_J_per_m2": 3.32, "given_back_as_sides_relax_J_per_m2": {"film": 0.38, "ceramic": 0.28}, "contact_angle_degrees": 0, "metal_surface_energy_J_per_m2": 1.5, "ceramic_surface_energy_mean_of_both_faces_J_per_m2": 2.85, "first_layer_above_highest_ceramic_atom_angstrom": 1.62, "first_layer_to_nearest_ceramic_atom": {"Al–Ni": {"least_angstrom": 2.23, "mean_angstrom": 2.36, "film_atoms": 15, "film_atoms_near_the_least": 15, "near_means_within_angstrom": 0.35}, "Al–B": {"least_angstrom": 2.24, "mean_angstrom": 2.56, "film_atoms": 15, "film_atoms_near_the_least": 10, "near_means_within_angstrom": 0.35}, "Sc–Ni": {"least_angstrom": 2.37, "mean_angstrom": 2.52, "film_atoms": 5, "film_atoms_near_the_least": 4, "near_means_within_angstrom": 0.35}, "Sc–B": {"least_angstrom": 2.37, "mean_angstrom": 2.79, "film_atoms": 5, "film_atoms_near_the_least": 2, "near_means_within_angstrom": 0.35}}, "in_the_top_angstrom_of_a_cell_of_the_bare_face": "2 Ni and 1 B", "area_angstrom2": 143.2, "film_principal_strains": [0.0458, -0.0502], "angle_as_laid_between_film_shortest_in_plane_bond_and_face_shortest_repeat_degrees": 8.1, "k_mesh": [3, 2, 1], "crystals": ["Ni₂B is indexed in I4/mcm, with a = 4.919 Å, c = 4.199 Å, as DFT relaxed it. It started from the Crystallography Open Database's entry 1511265, which PET-MAD relaxed first.", "Al₃Sc is indexed in Pm-3m, with a = 4.079 Å, as DFT relaxed it. It started from the Materials Project's entry mp-2121, which PET-MAD relaxed first."], "structure_relaxed_by_PET_MAD": {"cell_angstrom": [[-9.211, 3.915, 0.0], [-8.933, -11.746, 0.0], [0.0, 0.0, 28.431]], "elements": ["Ni", "Ni", "Ni", "Ni", "Ni", "Ni", "Ni", "Ni", "Ni", "B", "B", "B", "B", "B", "B", "B", "B", "B", "Ni", "Ni", "Ni", "Ni", "Ni", "Ni", "Ni", "Ni", "Ni", "Ni", "Ni", "Ni", "Ni", "Ni", "Ni", "Ni", "Ni", "Ni", "B", "B", "B", "B", "B", "B", "B", "B", "B", "Ni", "Ni", "Ni", "Ni", "Ni", "Ni", "Ni", "Ni", "Ni", "Ni", "Ni", "Ni", "Ni", "Ni", "Ni", "Ni", "Ni", "Ni", "B", "B", "B", "B", "B", "B", "B", "B", "B", "Ni", "Ni", "Ni", "Ni", "Ni", "Ni", "Ni", "Ni", "Ni", "Ni", "Ni", "Ni", "Ni", "Ni", "Ni", "Ni", "Ni", "Ni", "B", "B", "B", "B", "B", "B", "B", "B", "B", "Ni", "Ni", "Ni", "Ni", "Ni", "Ni", "Ni", "Ni", "Ni", "Ni", "Ni", "Ni", "Ni", "Ni", "Ni", "Ni", "Ni", "Ni", "B", "B", "B", "B", "B", "B", "B", "B", "B", "Ni", "Ni", "Ni", "Ni", "Ni", "Ni", "Ni", "Ni", "Ni", "Ni", "Ni", "Ni", "Ni", "Ni", "Ni", "Ni", "Ni", "Ni", "B", "B", "B", "B", "B", "B", "B", "B", "B", "Ni", "Ni", "Ni", "Ni", "Ni", "Ni", "Ni", "Ni", "Ni", "Al", "Al", "Al", "Al", "Al", "Al", "Al", "Al", "Al", "Al", "Al", "Al", "Al", "Al", "Al", "Sc", "Sc", "Sc", "Sc", "Sc", "Al", "Al", "Al", "Al", "Al", "Al", "Al", "Al", "Al", "Al", "Al", "Al", "Al", "Al", "Al", "Sc", "Sc", "Sc", "Sc", "Sc", "Al", "Al", "Al", "Al", "Al", "Al", "Al", "Al", "Al", "Al", "Al", "Al", "Al", "Al", "Al", "Sc", "Sc", "Sc", "Sc", "Sc", "Al", "Al", "Al", "Al", "Al", "Al", "Al", "Al", "Al", "Al", "Al", "Al", "Al", "Al", "Al", "Sc", "Sc", "Sc", "Sc", "Sc"], "positions_angstrom": [[-11.782, -4.434, 5.5], [-7.72, -4.434, 5.5], [-8.805, -0.518, 5.5], [-3.657, -4.434, 5.5], [-4.742, -0.518, 5.5], [-14.76, -8.349, 5.5], [-0.679, -0.518, 5.5], [-10.698, -8.349, 5.5], [-6.635, -8.349, 5.5], [-13.823, -4.924, 5.764], [-9.76, -4.924, 5.764], [-10.845, -1.009, 5.764], [-5.697, -4.924, 5.764], [-6.782, -1.009, 5.764], [-7.867, 2.906, 5.764], [-2.719, -1.009, 5.764], [-12.738, -8.839, 5.764], [-8.675, -8.839, 5.764], [-12.824, -6.798, 5.913], [-8.761, -6.798, 5.913], [-9.846, -2.883, 5.913], [-13.909, -2.883, 5.913], [-5.783, -2.883, 5.913], [-6.868, 1.032, 5.913], [-10.931, 1.032, 5.913], [-2.805, 1.032, 5.913], [-16.886, -6.798, 5.913], [-10.804, -6.208, 6.981], [-6.741, -6.208, 6.981], [-7.826, -2.293, 6.981], [-11.889, -2.293, 6.981], [-3.764, -2.293, 6.981], [-4.848, 1.622, 6.981], [-8.911, 1.622, 6.981], [-9.719, -10.124, 6.981], [-14.867, -6.208, 6.981], [-14.9, -4.103, 7.244], [-10.838, -4.103, 7.244], [-11.923, -0.188, 7.244], [-6.775, -4.103, 7.244], [-7.86, -0.188, 7.244], [-8.945, 3.727, 7.244], [-3.797, -0.188, 7.244], [-13.815, -8.019, 7.244], [-9.752, -8.019, 7.244], [-12.873, -4.63, 7.56], [-8.81, -4.63, 7.56], [-9.895, -0.715, 7.56], [-4.747, -4.63, 7.56], [-5.832, -0.715, 7.56], [-15.85, -8.545, 7.56], [-1.769, -0.715, 7.56], [-11.788, -8.545, 7.56], [-7.725, -8.545, 7.56], [-12.875, -6.707, 8.609], [-8.812, -6.707, 8.609], [-9.897, -2.791, 8.609], [-13.96, -2.791, 8.609], [-5.834, -2.791, 8.609], [-6.919, 1.124, 8.609], [-10.982, 1.124, 8.609], [-2.857, 1.124, 8.609], [-16.938, -6.707, 8.609], [-10.838, -7.207, 8.866], [-6.776, -7.207, 8.866], [-7.861, -3.292, 8.866], [-11.924, -3.292, 8.866], [-3.798, -3.292, 8.866], [-4.883, 0.624, 8.866], [-8.946, 0.624, 8.866], [-9.753, -11.122, 8.866], [-14.901, -7.207, 8.866], [-10.896, -5.115, 9.126], [-6.833, -5.115, 9.126], [-7.918, -1.2, 9.126], [-11.981, -1.2, 9.126], [-3.856, -1.2, 9.126], [-13.874, -9.03, 9.126], [-9.004, 2.716, 9.126], [-9.811, -9.03, 9.126], [-14.959, -5.115, 9.126], [-12.947, -4.53, 10.214], [-8.893, -4.553, 10.26], [-9.976, -0.64, 10.229], [-4.818, -4.558, 10.232], [-5.917, -0.627, 10.2], [-15.927, -8.475, 10.195], [-1.854, -0.626, 10.231], [-11.864, -8.459, 10.217], [-7.804, -8.47, 10.214], [-11.918, -6.359, 10.499], [-7.849, -6.398, 10.45], [-8.95, -2.492, 10.463], [-12.994, -2.448, 10.491], [-4.895, -2.456, 10.47], [-5.967, 1.46, 10.469], [-10.036, 1.432, 10.469], [-10.855, -10.298, 10.491], [-15.984, -6.386, 10.438], [-13.938, -6.847, 10.75], [-9.874, -6.888, 10.749], [-10.965, -2.93, 10.767], [-5.802, -6.873, 10.752], [-6.925, -2.969, 10.734], [-7.985, 0.952, 10.746], [-2.845, -2.985, 10.721], [-3.933, 0.945, 10.731], [-8.812, -10.79, 10.728], [-10.947, -5.039, 11.81], [-6.968, -5.066, 11.793], [-8.065, -1.149, 11.764], [-12.08, -1.125, 11.897], [-3.952, -1.138, 11.789], [-13.95, -8.944, 11.769], [-9.131, 2.783, 11.764], [-9.932, -8.988, 11.809], [-15.11, -5.041, 11.807], [-12.974, -5.517, 12.078], [-9.009, -5.568, 12.186], [-10.085, -1.622, 12.224], [-4.915, -5.527, 12.133], [-6.005, -1.598, 12.049], [-7.057, 2.291, 12.102], [-1.91, -1.647, 12.093], [-11.983, -9.49, 12.1], [-7.897, -9.491, 12.137], [-11.906, -7.353, 12.368], [-7.904, -7.389, 12.349], [-9.042, -3.43, 12.446], [-12.966, -3.399, 12.365], [-5.009, -3.418, 12.34], [-5.92, 0.527, 12.337], [-10.006, 0.466, 12.381], [-2.045, 0.439, 12.421], [-16.019, -7.328, 12.28], [-13.859, -6.732, 13.59], [-9.882, -6.906, 13.715], [-10.997, -2.75, 13.852], [-5.798, -6.833, 13.499], [-7.008, -2.812, 13.583], [-7.904, 1.052, 13.601], [-2.935, -2.905, 13.314], [-4.018, 0.977, 13.862], [-8.918, -10.8, 13.529], [-14.056, -4.746, 13.425], [-9.981, -4.728, 13.701], [-11.124, -0.727, 13.669], [-6.067, -4.685, 13.572], [-6.995, -0.772, 13.397], [-8.125, 3.065, 13.439], [-3.01, -0.928, 13.673], [-12.991, -8.684, 13.542], [-8.905, -8.78, 13.547], [-11.984, -5.113, 13.931], [-7.964, -5.314, 13.963], [-8.997, -1.179, 13.98], [-13.304, -1.096, 14.034], [-5.045, -1.342, 13.925], [-6.089, 2.871, 13.896], [-10.099, 2.471, 13.964], [-11.034, -9.179, 13.944], [-16.034, -5.642, 14.082], [-6.096, -5.69, 15.712], [-10.102, -1.389, 15.957], [-4.346, -0.414, 15.954], [-17.15, -7.757, 15.504], [-11.874, -7.055, 15.24], [-5.339, -3.217, 15.38], [-9.042, 1.085, 15.711], [-12.505, -9.523, 15.874], [-7.562, -7.563, 14.877], [-11.078, -4.086, 15.912], [-12.658, -1.767, 16.074], [-7.149, -1.038, 15.612], [-1.831, 0.312, 15.178], [-14.578, -7.254, 15.803], [-9.368, -6.134, 15.931], [-8.284, -3.57, 15.813], [-2.602, -2.787, 15.794], [-6.316, 1.663, 15.96], [-9.542, -9.049, 15.992], [-13.91, -4.431, 15.79], [-9.378, -4.734, 18.211], [-3.884, -3.947, 18.204], [-7.625, 0.699, 18.203], [-11.048, -10.25, 18.149], [-14.829, -5.575, 18.213], [-8.47, -2.024, 18.202], [-2.988, -1.241, 18.21], [-15.681, -8.297, 18.188], [-10.226, -7.476, 18.245], [-4.769, -6.722, 18.204], [-6.617, -4.353, 18.131], [-10.34, 0.35, 18.171], [-4.84, 1.111, 18.264], [-8.298, -9.885, 18.304], [-12.128, -5.148, 18.198], [-11.217, -2.411, 18.311], [-5.74, -1.622, 18.162], [-0.256, -0.841, 18.093], [-12.95, -7.883, 18.169], [-7.486, -7.116, 18.092], [-6.956, -2.702, 20.575], [-1.485, -1.919, 20.575], [-14.159, -8.966, 20.575], [-8.688, -8.183, 20.575], [-12.427, -3.485, 20.575], [-7.822, -5.442, 20.575], [-11.562, -0.744, 20.575], [-6.091, 0.039, 20.575], [-9.553, -10.924, 20.575], [-13.293, -6.225, 20.575], [-9.692, -3.093, 20.575], [-4.221, -2.31, 20.575], [-7.961, 2.388, 20.575], [-11.423, -8.575, 20.575], [-5.952, -7.792, 20.575], [-5.086, -5.051, 20.575], [-8.826, -0.352, 20.575], [-3.355, 0.431, 20.575], [-16.029, -6.617, 20.575], [-10.558, -5.834, 20.575], [-6.287, -6.095, 22.931], [-10.027, -1.396, 22.931], [-4.556, -0.614, 22.931], [-17.229, -7.661, 22.931], [-11.758, -6.878, 22.931], [-5.421, -3.354, 22.931], [-9.161, 1.344, 22.931], [-12.624, -9.619, 22.931], [-7.152, -8.836, 22.931], [-10.892, -4.137, 22.931], [-12.762, -1.788, 22.931], [-7.291, -1.005, 22.931], [-1.82, -0.222, 22.931], [-14.493, -7.27, 22.931], [-9.022, -6.486, 22.931], [-8.157, -3.746, 22.931], [-2.686, -2.963, 22.931], [-6.426, 1.736, 22.931], [-9.888, -9.227, 22.931], [-13.628, -4.529, 22.931]]}, "structure_relaxed_by_DFT": {"cell_angstrom": [[-9.211, 3.915, 0.0], [-8.933, -11.746, 0.0], [0.0, 0.0, 28.431]], "elements": ["Ni", "Ni", "Ni", "Ni", "Ni", "Ni", "Ni", "Ni", "Ni", "B", "B", "B", "B", "B", "B", "B", "B", "B", "Ni", "Ni", "Ni", "Ni", "Ni", "Ni", "Ni", "Ni", "Ni", "Ni", "Ni", "Ni", "Ni", "Ni", "Ni", "Ni", "Ni", "Ni", "B", "B", "B", "B", "B", "B", "B", "B", "B", "Ni", "Ni", "Ni", "Ni", "Ni", "Ni", "Ni", "Ni", "Ni", "Ni", "Ni", "Ni", "Ni", "Ni", "Ni", "Ni", "Ni", "Ni", "B", "B", "B", "B", "B", "B", "B", "B", "B", "Ni", "Ni", "Ni", "Ni", "Ni", "Ni", "Ni", "Ni", "Ni", "Ni", "Ni", "Ni", "Ni", "Ni", "Ni", "Ni", "Ni", "Ni", "B", "B", "B", "B", "B", "B", "B", "B", "B", "Ni", "Ni", "Ni", "Ni", "Ni", "Ni", "Ni", "Ni", "Ni", "Ni", "Ni", "Ni", "Ni", "Ni", "Ni", "Ni", "Ni", "Ni", "B", "B", "B", "B", "B", "B", "B", "B", "B", "Ni", "Ni", "Ni", "Ni", "Ni", "Ni", "Ni", "Ni", "Ni", "Ni", "Ni", "Ni", "Ni", "Ni", "Ni", "Ni", "Ni", "Ni", "B", "B", "B", "B", "B", "B", "B", "B", "B", "Ni", "Ni", "Ni", "Ni", "Ni", "Ni", "Ni", "Ni", "Ni", "Al", "Al", "Al", "Al", "Al", "Al", "Al", "Al", "Al", "Al", "Al", "Al", "Al", "Al", "Al", "Sc", "Sc", "Sc", "Sc", "Sc", "Al", "Al", "Al", "Al", "Al", "Al", "Al", "Al", "Al", "Al", "Al", "Al", "Al", "Al", "Al", "Sc", "Sc", "Sc", "Sc", "Sc", "Al", "Al", "Al", "Al", "Al", "Al", "Al", "Al", "Al", "Al", "Al", "Al", "Al", "Al", "Al", "Sc", "Sc", "Sc", "Sc", "Sc", "Al", "Al", "Al", "Al", "Al", "Al", "Al", "Al", "Al", "Al", "Al", "Al", "Al", "Al", "Al", "Sc", "Sc", "Sc", "Sc", "Sc"], "positions_angstrom": [[-11.782, -4.434, 5.5], [-7.72, -4.434, 5.5], [-8.805, -0.518, 5.5], [-3.657, -4.434, 5.5], [-4.742, -0.518, 5.5], [-14.76, -8.349, 5.5], [-0.679, -0.518, 5.5], [-10.698, -8.349, 5.5], [-6.635, -8.349, 5.5], [-13.823, -4.924, 5.764], [-9.76, -4.924, 5.764], [-10.845, -1.009, 5.764], [-5.697, -4.924, 5.764], [-6.782, -1.009, 5.764], [-7.867, 2.906, 5.764], [-2.719, -1.009, 5.764], [-12.738, -8.839, 5.764], [-8.675, -8.839, 5.764], [-12.824, -6.798, 5.913], [-8.761, -6.798, 5.913], [-9.846, -2.883, 5.913], [-13.909, -2.883, 5.913], [-5.783, -2.883, 5.913], [-6.868, 1.032, 5.913], [-10.931, 1.032, 5.913], [-2.805, 1.032, 5.913], [-16.886, -6.798, 5.913], [-10.804, -6.208, 6.981], [-6.741, -6.208, 6.981], [-7.826, -2.293, 6.981], [-11.889, -2.293, 6.981], [-3.764, -2.293, 6.981], [-4.848, 1.622, 6.981], [-8.911, 1.622, 6.981], [-9.719, -10.124, 6.981], [-14.867, -6.208, 6.981], [-14.9, -4.103, 7.244], [-10.838, -4.103, 7.244], [-11.923, -0.188, 7.244], [-6.775, -4.103, 7.244], [-7.86, -0.188, 7.244], [-8.945, 3.727, 7.244], [-3.797, -0.188, 7.244], [-13.815, -8.019, 7.244], [-9.752, -8.019, 7.244], [-12.873, -4.63, 7.56], [-8.81, -4.63, 7.56], [-9.895, -0.715, 7.56], [-4.747, -4.63, 7.56], [-5.832, -0.715, 7.56], [-15.85, -8.545, 7.56], [-1.769, -0.715, 7.56], [-11.788, -8.545, 7.56], [-7.725, -8.545, 7.56], [-12.875, -6.707, 8.609], [-8.812, -6.707, 8.609], [-9.897, -2.791, 8.609], [-13.96, -2.791, 8.609], [-5.834, -2.791, 8.609], [-6.919, 1.124, 8.609], [-10.982, 1.124, 8.609], [-2.857, 1.124, 8.609], [-16.938, -6.707, 8.609], [-10.838, -7.207, 8.866], [-6.776, -7.207, 8.866], [-7.861, -3.292, 8.866], [-11.924, -3.292, 8.866], [-3.798, -3.292, 8.866], [-4.883, 0.624, 8.866], [-8.946, 0.624, 8.866], [-9.753, -11.122, 8.866], [-14.901, -7.207, 8.866], [-10.896, -5.115, 9.126], [-6.833, -5.115, 9.126], [-7.918, -1.2, 9.126], [-11.981, -1.2, 9.126], [-3.856, -1.2, 9.126], [-13.874, -9.03, 9.126], [-9.004, 2.716, 9.126], [-9.811, -9.03, 9.126], [-14.959, -5.115, 9.126], [-12.946, -4.538, 10.212], [-8.894, -4.557, 10.235], [-9.977, -0.644, 10.221], [-4.822, -4.555, 10.22], [-5.918, -0.623, 10.203], [-15.927, -8.478, 10.185], [-1.854, -0.634, 10.221], [-11.864, -8.464, 10.208], [-7.809, -8.478, 10.197], [-11.906, -6.372, 10.476], [-7.85, -6.399, 10.443], [-8.945, -2.493, 10.454], [-12.992, -2.457, 10.468], [-4.895, -2.457, 10.469], [-5.956, 1.448, 10.453], [-10.035, 1.43, 10.458], [-10.841, -10.309, 10.467], [-15.985, -6.393, 10.422], [-13.931, -6.857, 10.739], [-9.871, -6.902, 10.744], [-10.955, -2.95, 10.756], [-5.805, -6.879, 10.736], [-6.92, -2.969, 10.73], [-7.983, 0.95, 10.742], [-2.849, -2.98, 10.717], [-3.916, 0.933, 10.727], [-8.81, -10.807, 10.724], [-10.933, -5.05, 11.799], [-6.943, -5.063, 11.768], [-8.046, -1.142, 11.743], [-12.057, -1.127, 11.855], [-3.941, -1.132, 11.792], [-13.928, -8.949, 11.731], [-9.121, 2.779, 11.758], [-9.914, -8.996, 11.784], [-15.087, -5.045, 11.769], [-12.96, -5.528, 12.036], [-8.971, -5.577, 12.111], [-10.062, -1.638, 12.165], [-4.892, -5.539, 12.084], [-5.979, -1.61, 12.023], [-7.036, 2.282, 12.041], [-1.899, -1.655, 12.069], [-11.957, -9.498, 12.059], [-7.874, -9.494, 12.087], [-11.899, -7.367, 12.347], [-7.87, -7.402, 12.319], [-9.013, -3.452, 12.408], [-12.958, -3.401, 12.339], [-4.986, -3.43, 12.333], [-5.897, 0.518, 12.339], [-10.024, 0.449, 12.36], [-2.013, 0.428, 12.403], [-16.015, -7.34, 12.26], [-13.875, -6.752, 13.506], [-9.864, -6.908, 13.638], [-10.96, -2.801, 13.783], [-5.794, -6.842, 13.465], [-6.996, -2.832, 13.539], [-7.932, 1.045, 13.504], [-2.916, -2.912, 13.313], [-3.994, 0.956, 13.831], [-8.891, -10.796, 13.498], [-14.044, -4.757, 13.383], [-9.97, -4.741, 13.666], [-11.123, -0.763, 13.653], [-6.04, -4.715, 13.541], [-6.988, -0.781, 13.386], [-8.095, 3.059, 13.421], [-3.003, -0.937, 13.657], [-12.987, -8.698, 13.514], [-8.881, -8.781, 13.517], [-11.998, -5.117, 13.899], [-7.959, -5.322, 13.913], [-8.983, -1.195, 13.949], [-13.258, -1.132, 13.983], [-5.051, -1.347, 13.924], [-6.068, 2.82, 13.83], [-10.09, 2.472, 13.963], [-11.014, -9.187, 13.907], [-16.011, -5.603, 14.025], [-6.108, -5.708, 15.669], [-10.129, -1.438, 15.889], [-4.321, -0.426, 15.919], [-17.111, -7.722, 15.462], [-11.864, -7.078, 15.145], [-5.323, -3.265, 15.321], [-9.044, 1.036, 15.631], [-12.508, -9.513, 15.816], [-7.562, -7.549, 14.844], [-11.091, -4.082, 15.862], [-12.683, -1.774, 16.043], [-7.163, -1.073, 15.597], [-1.807, 0.325, 15.13], [-14.521, -7.3, 15.722], [-9.392, -6.147, 15.86], [-8.287, -3.596, 15.727], [-2.609, -2.808, 15.752], [-6.313, 1.622, 15.857], [-9.528, -9.055, 15.938], [-13.926, -4.436, 15.73], [-9.387, -4.724, 18.144], [-3.894, -3.942, 18.156], [-7.632, 0.703, 18.128], [-11.053, -10.237, 18.102], [-14.847, -5.576, 18.148], [-8.476, -2.024, 18.13], [-2.997, -1.233, 18.164], [-15.69, -8.309, 18.114], [-10.236, -7.455, 18.182], [-4.784, -6.729, 18.168], [-6.622, -4.34, 18.063], [-10.351, 0.341, 18.124], [-4.856, 1.123, 18.2], [-8.316, -9.868, 18.262], [-12.137, -5.144, 18.148], [-11.231, -2.415, 18.237], [-5.738, -1.616, 18.07], [-0.275, -0.836, 17.944], [-12.955, -7.869, 18.086], [-7.499, -7.099, 17.987], [-6.962, -2.686, 20.503], [-1.491, -1.903, 20.503], [-14.164, -8.95, 20.503], [-8.693, -8.167, 20.503], [-12.433, -3.469, 20.503], [-7.828, -5.426, 20.503], [-11.567, -0.728, 20.503], [-6.096, 0.055, 20.503], [-9.559, -10.908, 20.503], [-13.299, -6.21, 20.503], [-9.698, -3.077, 20.503], [-4.226, -2.294, 20.503], [-7.966, 2.404, 20.503], [-11.429, -8.559, 20.503], [-5.958, -7.776, 20.503], [-5.092, -5.035, 20.503], [-8.832, -0.337, 20.503], [-3.361, 0.446, 20.503], [-16.034, -6.601, 20.503], [-10.563, -5.818, 20.503], [-6.292, -6.079, 22.858], [-10.032, -1.381, 22.858], [-4.561, -0.598, 22.858], [-17.234, -7.645, 22.858], [-11.764, -6.862, 22.858], [-5.427, -3.338, 22.858], [-9.167, 1.36, 22.858], [-12.629, -9.603, 22.858], [-7.158, -8.82, 22.858], [-10.898, -4.122, 22.858], [-12.768, -1.772, 22.858], [-7.297, -0.989, 22.858], [-1.826, -0.206, 22.858], [-14.499, -7.254, 22.858], [-9.028, -6.471, 22.858], [-8.162, -3.73, 22.858], [-2.691, -2.947, 22.858], [-6.431, 1.752, 22.858], [-9.894, -9.211, 22.858], [-13.633, -4.513, 22.858]]}, "work_of_adhesion_is_capped": "The calculated work to part is larger than the metal's own work of cohesion, so the work of adhesion is the latter. The work to part is the interface's, and a margin of under about 0.1 J/m² doesn't settle which would break first.", "notes_on_the_results": {"warnings": ["By PET-MAD's energies of known phases, these two would react, by 0.36 eV an atom. This is their contact before any new phase has grown."]}, "run_times": ["search of a film's placings with PET-MAD (242 atoms): 263 s on 16 vCPUs (AMD EPYC).", "r²SCAN+rVV10 relaxation of a slab, 6 runs (80 to 242 atoms): 68 to 2,066 s each on 16 vCPUs (Intel Xeon)."]}